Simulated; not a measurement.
{"film": "amorphous In–Zn oxide (In:Zn = 5:1)", "defect": "an oxygen vacancy", "method": "Plane-wave PAW DFT in VASP 6.6.1, with the potentials In_d, Ga_d_GW, Zn, O and H, at 450 eV, in a periodic amorphous cell of about 72 metal atoms, made self-consistent at the one k-point (¼, ¼, ¼). Each run begins with a rough one in PBEsol, which in a charged cell gives a BRMIX warning, as it starts from neutral atoms. Every run is a single point at a structure that r²SCAN relaxed in our DFT code, in a cell that a learned potential had quenched. A defect's structure is a minimum from a search about one site. It needn't be the lowest there, nor its charge the stable one. The cell has one defect for about 100 O, and a uniform background cancels any charge. Its O are matched to the perfect film's by the least movement, which also names any vacant site, and a distance from the defect is from the nearest of that site and its H. The O K edge is the absorption of X-rays by one O's 1s electron, in the dipole approximation, as the mean of three polarisations. The cell is made self-consistent, without spin, with a whole 1s electron or half of one taken from that O and from the cell, in the meta-GGA r²SCAN or LAK. With that density held, the empty levels are found at four special k-points. A line's energy is its level, plus the cost in total energy of the whole hole in the same functional, plus one constant for each method, which puts crystalline ZnO's highest peak at 537.6 eV, the median of seven published spectra, which span 1.1 eV. Lines are Gaussians, 1 eV wide at half height, and there are no vibrations or excitations of a second electron. Everything is for 528 to 548 eV. The edge is where the cross-section first reaches 0.25 Mb, the mean energy is weighted by it, and a peak is a maximum that stands out by 3% of the highest. An initial-state shift is the depth of r²SCAN's 1s level with no hole, less the mean in the perfect cell. For that, the levels of the half of the atoms that lie furthest from the defect are aligned with the perfect cell's. The O is the hydroxyl's, or at a vacancy the one within 4 Å whose level the vacancy changes most, up or down. It's compared with the O at the same site of the perfect film. A film's spectrum would be the mean over all its O. In, Ga and Zn count as bonded to O within 2.65, 2.35 and 2.5 Å, and to H within 2.45, 2.2 and 2.25, and H to O within 1.3.", "film's_making": "The film is modelled by 7 cubic, periodic and stoichiometric cells of 174 atoms, with no surface and no hydrogen of their own. A learned potential cooled each from a melt, at 30 K/ps from 1,900 to 700 K, at no pressure. Most compositions were cooled more slowly, but those like this one then tend to crystallise. 1 more of this film's cells was dropped for beginning to crystallise. r²SCAN relaxed the cells to zero pressure, though a cube keeps a shear stress of about 1 GPa, and aged them: it put a vacancy (neutral, and +2) or a proton at each O, or a hydride beside each metal atom, relaxed, undid that and relaxed again, and kept any form that was over 0.04 eV lower with no O–O or metal–metal bond. A wider search can still find lower ones. A sputtered or ALD film isn't made so, and its structure may differ.", "known_errors": "At three sites in r²SCAN with a whole hole, a 3×3×3 mesh in place of the four k-points changed the cross-section by 1% on average, and moved the edge and peaks by at most 0.1 eV, though a faint peak can come or go. No larger cell was tried, and no second code has repeated a spectrum.", "lab_check": "Six measured peaks of crystalline β-Ga₂O₃, In₂O₃ and Mg(OH)₂ were compared with our nearest ones. On the scale that we had fixed beforehand, from the highest peaks of ZnO and MgO, r²SCAN's with a whole hole were 1.0 eV off on average, or 30% of the peaks' spacing, which misses our bar of 15%. That matched different peaks of MgO, so after seeing the spectra we set the scale here on ZnO alone. On it the miss is 0.5 eV (15%) with a whole hole in either functional, which is no fresh test. Half a hole does as well on the oxides, but gives no separate first peak in the hydroxide. The heights weren't checked, and we found no measured spectrum of a film like these or of a defect.", "series": "O K edges: oxygen vacancies in amorphous In–Zn oxide (In:Zn = 5:1)", "cell": {"name": "cell 7, site 101", "atoms_with_no_defect": "In60 Zn12 O102", "side_Å": 13.26, "film's_density_g/cm³": 6.63}, "charge": "0", "metals_about_the_vacant_site_in_the_perfect_film": "In3", "atoms_within_4_Å_of_the_defect_or_described_below,_by_their_numbers_in_this_cell,_xyz_in_Å": "the vacant site: 0.00 0.00 0.00; In 32: 1.02 -0.61 1.14; In 22: 0.00 1.72 -0.19; In 37: -1.20 -1.11 -1.15; O 92: -2.00 0.86 -0.53; O 134: 2.02 1.01 2.04; O 123: 0.30 1.99 -2.36; O 115: 0.20 -1.73 2.64; O 86: 2.56 -1.82 0.40; O 100: -1.70 -2.68 0.55; O 91: -0.21 3.03 1.51; O 95: -0.17 -2.89 -1.82; O 84: -1.46 -0.36 -3.16; O 93: 1.77 3.06 -0.39; In 21: 1.82 -3.10 -1.07; O 160: -3.19 -1.53 -1.59; O 153: 2.56 -1.76 -2.50", "about_this_form": ["The perfect film here is a lower form of the cell, to which the search for this defect led."], "O": "atom 160", "is": "the most changed O within 4 Å", "neighbours_(and_how_many_O_each_metal_has)": "In at 2.08 Å (5 O), In at 2.12 Å (5 O), In at 2.15 Å (6 O)", "from_the_defect_Å": 3.88, "in_the_perfect_film": "In at 2.10 Å (5 O), In at 2.16 Å (6 O), In at 2.23 Å (6 O), In at 2.38 Å (6 O)", "moved_from_there_Å": 1.1, "initial-state_shift_in_r²SCAN_eV": -0.71, "of_which_the_change_from_the_perfect_film_eV": -0.73, "absorption_in_the_perfect_film": {"cross-section_in_Mb_at_every_0.5_eV_from_528_eV": {"r²SCAN, whole hole": "0.00 0.00 0.00 0.00 0.01 0.05 0.14 0.31 0.57 0.82 0.95 0.94 0.82 0.67 0.68 0.84 0.90 0.79 0.63 0.48 0.42 0.42 0.48 0.54 0.53 0.47 0.44 0.42 0.39 0.37 0.38 0.37 0.36 0.36 0.35 0.35 0.37 0.36 0.35 0.36 0.38", "r²SCAN, half a hole": "0.00 0.00 0.00 0.01 0.04 0.10 0.20 0.35 0.57 0.79 0.95 1.03 0.89 0.75 0.84 1.03 1.08 0.98 0.81 0.64 0.55 0.55 0.61 0.66 0.65 0.59 0.56 0.52 0.48 0.46 0.43 0.40 0.40 0.39 0.39 0.42 0.42 0.40 0.40 0.42 0.40", "LAK, whole hole": "0.00 0.00 0.00 0.00 0.02 0.06 0.15 0.32 0.57 0.81 0.92 0.91 0.81 0.68 0.72 0.83 0.83 0.74 0.59 0.45 0.39 0.39 0.45 0.51 0.50 0.47 0.43 0.41 0.39 0.37 0.38 0.36 0.35 0.35 0.35 0.36 0.37 0.36 0.34 0.35 0.36"}, "peaks_in_eV_(and_Mb)": {"r²SCAN, whole hole": "533.2 (0.96), 535.9 (0.90), 539.7 (0.54)", "r²SCAN, half a hole": "533.4 (1.03), 535.8 (1.09), 539.6 (0.67)", "LAK, whole hole": "533.2 (0.93), 535.7 (0.85), 539.7 (0.51)"}, "edge_eV": {"r²SCAN, whole hole": 531.36, "r²SCAN, half a hole": 531.19, "LAK, whole hole": 531.32}, "mean_energy_eV": {"r²SCAN, whole hole": 538.22, "r²SCAN, half a hole": 538.27, "LAK, whole hole": 538.21}}, "absorption_with_the_defect": {"cross-section_in_Mb_at_every_0.5_eV_from_528_eV": {"r²SCAN, whole hole": "0.00 0.00 0.00 0.01 0.06 0.15 0.23 0.32 0.48 0.60 0.58 0.56 0.60 0.70 0.83 0.76 0.68 0.72 0.76 0.73 0.71 0.72 0.70 0.66 0.59 0.48 0.41 0.40 0.36 0.34 0.37 0.43 0.46 0.43 0.39 0.38 0.39 0.39 0.35 0.33 0.33", "r²SCAN, half a hole": "0.00 0.00 0.02 0.06 0.14 0.21 0.27 0.38 0.51 0.58 0.58 0.56 0.62 0.81 0.86 0.78 0.77 0.82 0.85 0.82 0.86 0.89 0.91 0.90 0.77 0.62 0.55 0.46 0.40 0.42 0.48 0.52 0.50 0.47 0.46 0.47 0.46 0.43 0.39 0.37 0.39", "LAK, whole hole": "0.00 0.00 0.00 0.02 0.07 0.15 0.23 0.31 0.47 0.58 0.56 0.55 0.60 0.71 0.80 0.72 0.65 0.69 0.73 0.71 0.68 0.69 0.65 0.63 0.58 0.48 0.42 0.40 0.36 0.33 0.36 0.43 0.45 0.42 0.39 0.38 0.39 0.38 0.34 0.32 0.32"}, "peaks_in_eV_(and_Mb)": {"r²SCAN, whole hole": "532.6 (0.60), 535.1 (0.83), 537.0 (0.76), 544.0 (0.46)", "r²SCAN, half a hole": "534.8 (0.87), 536.9 (0.85), 539.2 (0.92), 543.6 (0.52)", "LAK, whole hole": "532.6 (0.58), 535.0 (0.80), 537.0 (0.73), 543.9 (0.45)"}, "edge_eV": {"r²SCAN, whole hole": 531.13, "r²SCAN, half a hole": 530.85, "LAK, whole hole": 531.19}, "mean_energy_eV": {"r²SCAN, whole hole": 538.56, "r²SCAN, half a hole": 538.65, "LAK, whole hole": 538.56}}, "change_from_the_perfect_film_eV": {"edge": {"r²SCAN, whole hole": -0.23, "r²SCAN, half a hole": -0.34, "LAK, whole hole": -0.13}, "mean energy": {"r²SCAN, whole hole": 0.34, "r²SCAN, half a hole": 0.38, "LAK, whole hole": 0.35}}, "run_times": ["r²SCAN ground state, with core levels and field gradients, in VASP, 2 runs (173 to 174 atoms): 563 to 649 s each on 16 vCPUs (AMD EPYC, Intel Xeon).", "r²SCAN single point with a core hole, and its absorption at that density, in VASP, 2 runs (173 to 174 atoms): 1,681 to 2,041 s each on 16 vCPUs (AMD EPYC, Intel Xeon).", "r²SCAN single point with half a core hole, and its absorption at that density, in VASP, 2 runs (173 to 174 atoms): 2,155 to 2,503 s each on 16 vCPUs (AMD EPYC, Intel Xeon).", "LAK single point with a core hole, and its absorption at that density, in VASP, 2 runs (173 to 174 atoms): 1,608 to 2,678 s each on 16 vCPUs (AMD EPYC, Intel Xeon).", "LAK ground state, with core levels and field gradients, in VASP, 2 runs (173 to 174 atoms): 882 to 1,079 s each on 16 vCPUs (AMD EPYC)."]}